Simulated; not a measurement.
{"formula": "Ca2PdO3", "space_group": "Immm", "property": "electric field gradients and quadrupole couplings", "method": {"name": "r²SCAN", "program": "dft", "known_error": "In our tests on 74 crystals, 83 quadrupole couplings of various elements lay typically 10% from the measured ones, and within 25% four times in five, though small ones can be far off."}, "notes": ["The gradients are for atoms at rest. Vzz is the tensor's principal value of largest size. A coupling is the size of eQVzz/h, for the isotope's tabulated quadrupole moment Q (Stone, IAEA, INDC(NDS)-0833, 2021). A site's number counts its element's sites in the structure's order."], "caution": "The crystal's structure or ground state is in some doubt; see the notes after the results.", "structure": {"cell": {"a": 3.282, "b": 3.92, "c": 12.24}, "sites": [["Ca", "4i", 0, 0, 0.3507], ["Pd", "2a", 0, 0, 0], ["O", "2d", 0.5, 0, 0.5], ["O", "4i", 0, 0, 0.1656]], "relaxed_in": "r²SCAN", "starting_structure": "a calculated one from the Alexandria database"}, "values": {"sites": {"Ca": {"Vzz_1e21_V_per_m2": -2.0, "asymmetry": 0.26, "isotope": "43Ca", "quadrupole_coupling_size_MHz": 1.97, "highest_NQR_line_MHz": 0.419}, "Pd": {"Vzz_1e21_V_per_m2": null}, "O1": {"Vzz_1e21_V_per_m2": 14.2, "asymmetry": 0.14, "Vzz_axis": "along b (towards a neighbouring Pd)", "isotope": "17O", "quadrupole_coupling_size_MHz": 8.76, "highest_NQR_line_MHz": 2.62}, "O2": {"Vzz_1e21_V_per_m2": 8.3, "asymmetry": 0.12, "Vzz_axis": "along c (along its bonds to Ca and Pd)", "isotope": "17O", "quadrupole_coupling_size_MHz": 5.14, "highest_NQR_line_MHz": 1.54}}}, "ground_state": {"method": "r²SCAN", "program": "dft", "energy_above_hull_meV_per_atom": 59, "magnetic_order": "none"}, "notes_on_the_results": {"notes": ["In 10²¹ V/m², Vzz comes out as −9.16 (asymmetry 0.04) at Pd. That isn't given as a value, since it's what is left of large parts that cancel, on which our codes have disagreed.", "By Löwdin's projections, O1's p orbital along the axis of Vzz holds 1.46 electrons, and the two across it 1.79 each on average; O2's p orbital along the axis of Vzz holds 1.53 electrons, and the two across it 1.75 each on average. These counts move charge from anions to cations, so they compare only between sites with like neighbours, and to about 0.03 electron. In our tests such counts followed large changes of a gradient, but not always those of about 10%.", "The remaining notes are on the crystal's structure and ground state.", "In our tests on compounds of Rh, Ir, Pd, Pt or Au with oxygen or a halogen, so narrow a gap in r²SCAN was typically 45 to 65% narrower than HSE06's, which may itself be too wide."]}, "run_times": {"this_property": ["r²SCAN single point with electric field gradients (6 atoms, 480 k-points): 8 s on 4 vCPUs (AMD EPYC).", "r²SCAN single point (6 atoms, 480 k-points): 8 s on 4 vCPUs (AMD EPYC).", "Together these used 64 vCPU-seconds."]}}